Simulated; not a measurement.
{"fragment": "SiCl2I", "formula": "SiCl2I", "face": "ZrSi₂(021)", "about": "Part of a network of reactions for the thermal atomic layer deposition of ZrSi2 on itself. The slab was cut from the crystal at rev-vdW-DF2's lattice (a = 3.698, b = 14.789, c = 3.674 Å), and is 8.9 Å thick, with its lowest 56% of atoms held and Si outermost. In rev-vdW-DF2 it had the lowest surface energy, by only 2.8%, of 36 endings of 9 low-index faces that aren't polar, each in its smallest cell, at chemical potentials midway between those of the film's equilibria with its two neighbouring solids. In rev-vdW-DF2's tests of this slab with Cl, CO and an adatom, a finer k-mesh than the energies' moved an energy of adsorption by up to 0.02 eV (1.3%), a wider cell (where the site was the same) by 0.03 eV (2.3%), and more held layers by 0.10 eV (7.1%), where the percentages are of those energies' mean size. By rev-vdW-DF2's static energies this ending would take up more Si even at the film's Si-poor limit, so a lone fragment here binds to a face that would probably be partly covered.", "method": "Plane-wave PAW DFT. rev-vdW-DF2 made the structures and vibrations, from starts that learned potentials proposed, and r²SCAN+rVV10, optB88-vdW and RPBE are single points on those structures. optB88-vdW is close kin to rev-vdW-DF2, so their agreement shows little, and RPBE has no dispersion, so it binds large fragments too weakly. A star marks what is adsorbed. Each fragment is alone in its cell on a clean face, where a film that grows is crowded and rough. Energies are electronic, with no zero-point energy unless they say so. The slab is Zr18Si36, with its lowest 30 atoms held, in a cell of 0.92 nm² by 25 Å, with a dipole correction. Its k-mesh is 2×2 shifted for structures and 3×3 for energies, which are extrapolated from a Gaussian smearing of 0.2 eV. Each energy had a search for lower electronic states. rev-vdW-DF2's also tested for a magnet, and the other methods have spin only where it found one. Free molecules and solids were relaxed in rev-vdW-DF2 too, in cells and meshes of their own, and each method has one cutoff for them and the slab. Atoms count as bonded within 1.22 times the sum of their covalent radii plus 0.1 Å, and hollows of different stacking aren't told apart. Wavenumbers are with the slab held still, so by the reduced mass the stretch of a bond to one of its atoms is too low, by up to about half where that atom is much the lighter.", "search": "The learned potential PET-MAD relaxed 112 starts, which were made by docking it at random sites. It then tried 64 changes to the lowest. Another learned potential relaxed 144 more starts. DFT relaxed 5 of the proposed structures.", "known_errors": ["Against 9 binding energies of H, O and small molecules on Ru, Rh and Ir, derived from measurements, the mean absolute error was 0.33 eV (29% of the mean size) in rev-vdW-DF2, 0.49 (43%) in r²SCAN+rVV10, 0.33 (29%) in optB88-vdW and 0.29 (25%) in RPBE. In rev-vdW-DF2, all of them were too strong. RPBE's error is mostly that of NH₃ and two alkanes, which it binds too weakly or not at all. In rev-vdW-DF2, 7 differences between them of over 0.2 eV (0.61 on average) were 25% off, and 100% had the right sign. So rev-vdW-DF2 missed our pass mark (0.2 eV and 25%, with differences under 50% off and 85% right in sign). Trends between faces are barely tested. No measured case had a halogen, a precursor or a large ligand, or was on Mo or a compound.", "A random 75 early fragments were searched again, about three times as hard and from another seed. In rev-vdW-DF2 that found a state over 0.1 eV lower (3% of a mean formation energy) in 6 of them, by at most 0.8 eV. The larger ones among them had had about 50 to 65 starts on PET-MAD, where later ones have 112."], "first_starts_that_became_something_else_on_PET-MAD": {"SiCl2* + I*": 17, "SiClI* + Cl*": 14, "SiCl* + Cl* + I*": 1}, "formation_energy_eV": {"reaction": "2 HCl(g) + SiH4(g) + HI(g) → SiCl2I* + 3.5 H2(g)", "rev-vdW-DF2": -3.51, "r²SCAN+rVV10": -3.64, "optB88-vdW": -3.59, "RPBE": -2.23, "range": "1.41 eV, 43% of their mean size (0.13 eV without RPBE)", "signs": "agree"}, "in_rev-vdW-DF2": {"bonded": "Si to 1 Si; I to 1 Zr", "bonds_to_the_slab_Å": {"Si2–Si(s)": [2.31], "I4–Zr(s)": [3.31]}, "own_bonds_Å": {"Cl1–Si2": 2.07, "Si2–Cl3": 2.08, "Si2–I4": 2.55}, "bader_charge_e": -0.44, "bader_charges_e": {"Cl1": -0.73, "Si2": 1.43, "Cl3": -0.74, "I4": -0.4}, "work_function_eV": {"clean": 4.95, "with_it": 4.77}, "d_band_centre_of_the_bonded_atoms_when_clean_eV": 1.29, "largest_move_of_a_slab_atom_Å": 0.26, "wavenumbers_cm-1": "27 32 40 57 68 96 120 128 230 320 499 524", "poses_and_their_eV_above_it_on_the_structures_mesh": [["Si to 1 Si; I to 1 Zr", 0.0], ["Cl to 1 Zr; Si to 1 Si", 0.02], ["Si to 1 Si; I to 1 Zr", 0.03], ["Cl to 1 Zr; Si to 1 Si; I to 1 Si and 1 Zr", 0.05]], "structure_Å": "Cl1 0.00 0.00 2.73; Si2 0.30 1.74 1.65; Cl3 -0.95 3.17 2.50; I4 2.71 2.44 2.07; Si(s) 0.43 1.61 -0.65; Zr(s) 3.17 2.09 -1.19"}, "run_times": ["a search for a fragment's poses with the learned potential PET-MAD (58 atoms): 258 s on 16 vCPUs (AMD EPYC).", "relaxations with a learned potential, and not DFT (58 atoms): 18 s on one shared H100.", "rev-vdW-DF2 relaxation of a slab, 6 runs (54 to 58 atoms): 18 to 70 s each on 16 vCPUs (AMD EPYC, Intel Xeon).", "rev-vdW-DF2 single point on a slab, with a search for lower electronic states, 4 runs (54 to 58 atoms): 11 to 223 s each on 16 vCPUs (AMD EPYC, Intel Xeon).", "r²SCAN+rVV10 single point on a slab, with a search for lower electronic states, 2 runs (54 to 58 atoms): 60 to 105 s each on 16 vCPUs (AMD EPYC, Intel Xeon).", "optB88-vdW single point on a slab, with a search for lower electronic states, 2 runs (54 to 58 atoms): 22 to 50 s each on 16 vCPUs (AMD EPYC, Intel Xeon).", "RPBE single point on a slab, with a search for lower electronic states, 2 runs (54 to 58 atoms): 16 to 18 s each on 16 vCPUs (AMD EPYC).", "rev-vdW-DF2 force constants of an adsorbate by finite differences in the DFT code (58 atoms): 459 s on 16 vCPUs (Intel Xeon)."]}